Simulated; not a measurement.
{"formula": "Mg2Ag3Sn", "space_group": "P2/m", "property": "optical response and colour of a metal", "method": {"name": "r²SCAN", "program": "dft", "known_error": "In our tests on 21 metals, its reflectance near 633 nm missed the measured one by 4 percentage points in the median, but by 19 to 28 in copper, TiN and AuAl₂, and in an earlier test by 38 in VN."}, "notes": ["The spectrum is that of independent particles, without local fields or spin–orbit coupling. The free electrons' damping isn't calculated, but taken as 0.1 eV. The transitions between bands are smeared by 0.1 eV, and their lifetimes, which would smooth peaks and dips, are left out.", "A reflectance is a flat surface's at normal incidence, and the colour is that of its mirror reflection in daylight. They and ε are means over polarisations. The film is free-standing and has that mean ε, and the sunlight is AM1.5G. The sphere is far smaller than the wavelength, and a value for a range is a mean over photon energy.", "r²SCAN puts the filled d bands of Ag too high, so any transitions from them begin too low, in a true metal by some tenths of an eV.", "The lowest plasmon is taken as the first energy at which ε₁ rises through zero with an ε₂ under 2, or under 5 if that zero is sharp. The strongest peak of energy loss can lie far higher. Over 8 eV ε₁ often grazes zero, so the plasmon can be many eV wide, and another zero could have counted. Its energy hasn't been tested against measurement."], "values": {"unscreened_plasma_energy_of_free_electrons_eV": 5.16, "least_unscreened_plasma_energy_over_polarisations_eV": 4.57, "polarisation_of_plasmon_and_onset": "in the direction in which the crystal conducts best", "lowest_plasmon_eV": 9.3, "interband_onset_eV": null, "reflectance_percent": {"450 nm": 74, "550 nm": 74, "633 nm": 73, "650 nm": 73}, "permittivity_at_633_nm": {"ε1": -18, "ε2": 28}, "interband_ε2": {"0.5 eV": 123, "0.75 eV": 72, "1 eV": 46, "1.25 eV": 38, "1.5 eV": 38, "2 eV": 26, "3 eV": 9.7, "5 eV": 2.1}, "plasmonic_quality_−ε1/ε2_at_633_nm": 0.66, "colour_CIELAB": {"L*": 89, "a*": 0, "b*": -1, "C*": 1}, "sunlight_absorbed_by_an_opaque_piece_percent": 26, "daylight_through_a_10_nm_film_percent": 16, "width_of_hyperbolic_range_eV": 0.0, "absorption_of_a_small_sphere_in_water_um2_per_um3": {"400 to 700 nm": 10, "700 to 1350 nm": 3.1}, "mean_interband_ε2_from_800_to_2500_nm": 58}, "structure": {"cell": {"a": 4.858, "b": 6.469, "c": 7.65, "beta": 108.05}, "sites": [["Mg", "1a", 0, 0, 0], ["Mg", "1b", 0, 0.5, 0], ["Mg", "2m", 0.3716, 0, 0.6673], ["Ag", "2j", 0.5, 0.2317, 0], ["Ag", "4o", 0.1208, 0.2329, 0.3312], ["Sn", "2n", 0.3792, 0.5, 0.6808]], "relaxed_in": "r²SCAN", "starting_structure": "a calculated one from the Alexandria database"}, "ground_state": {"method": "r²SCAN", "program": "dft", "energy_above_hull_meV_per_atom": 53, "magnetic_order": "none"}, "notes_on_the_results": {"notes": ["The free electrons' plasma energy is 5.16 eV (5.6 at 8° from c, 5.2 nearly perpendicular to the bc plane and 4.6 along b). The plasmon is given for light polarised in the direction in which the crystal conducts best. With the transitions between bands, the lowest plasmon lies at 9.30 eV, where that polarisation's ε₁ rises through zero and ε₂, with the free electrons' part, is 1.4.", "For light polarised in the direction in which the crystal conducts best, the ε₂ of the transitions between bands is already over 1 at 0.3 eV, the lowest energy that is looked at, so no onset is given. A clear window, in which it stays under 1 just above the plasmon, is looked for only where the plasmon lies under 5 eV.", "At 633 nm, depending on the polarisation, the reflectance runs from 68 to 76%, a contrast of 8 points.", "The absorption of a small sphere of it in water has no strong, clear peak between 0.5 and 5 eV, but rises to 244 μm² per μm³ by 5 eV. The sphere's plasmon needs ε₁ near −3.5 and a small ε₂.", "From 1.29 eV to 1.48 eV, ε₁ is negative for one polarisation and positive for another. But to count as hyperbolic it has to be larger in size than ε₂ in both, and no such range is 0.05 eV wide. Within that stretch it comes nearest at 1.40 eV, where ε is −29 + 38i at 5° from c and 1.8 + 39i along b."]}, "run_times": {"this_property": ["r²SCAN single point with independent-particle optics (12 atoms, 270 k-points, 135-point k-mesh for the optics, 159 bands, k·p interpolation between the k-points): 26 s on 16 vCPUs (AMD EPYC)."]}}